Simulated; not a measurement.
{"material": "amorphous La₀.₇Zr₀.₃O₁.₆₅ on 4H-SiC", "family": "amorphous insulators on GaN and silicon carbide", "design": {"channel": "4H-SiC", "host": "La", "guest": "Zr", "share": 0.3, "nitrogen": 0}, "what": "one periodic stack of partly crystallised La₀.₇Zr₀.₃O₁.₆₅ and 4H-SiC(0001), with two interfaces", "formula": "La24Zr10C120H24O68Si120", "method": "Quenched from the melt with the learned potential PET-MAD, and partly relaxed in r²SCAN with the channel's inner planes held. The barriers use this stack's line-up, HSE06 edges for the channel, and dielectric-dependent PBE0 edges for the vibrating glass. The channel is two mirrored halves, whose backs are capped with hydrogen and face each other across a gap.", "check_against_measurements": {"summary": "Barriers for holes were compared with 18 photoemission values from three groups, mostly of simple oxides on GaN. A change of insulator within one group's values was 0.63 eV off, against 1.03 eV for predicting no change, but among the metal oxides alone it was hardly better than predicting no change. Barriers for electrons failed the same check (1.6 eV off, no better than no change), and oxynitrides, the interface's own dipole and the other properties are unchecked.", "properties": {"barrier for holes": {"bar": "missed, with an error in a change of 0.63 eV, where 0.5 was allowed and predicting no change gives 1.03", "least_change_taken_as_resolved": "0.65 eV"}}, "failed": {"barrier for electrons": "an error in a change of 1.63 eV, against a bar of 0.50 and 1.60 for predicting no change"}}, "known_limit": "Against 12 measured cases on GaN and SiC, ten of this method's conduction edges were within about 0.8 eV, as often high as low. MgO's was about 3 eV too low, and that of an oxide of Al and Ti 1.5 eV too high. So a change in the barrier for electrons between insulators was no better than predicting none.", "caveats": ["By our own rule, a cell is partly crystallised if its cations' strongest Bragg peak is over half a perfect crystal's. Glassy ones have 0.15 to 0.4 of it, and some lie between.", "The hybrid's gaps of these glasses can miss those of real films by about 2 eV either way. Silica's is 9.9 eV against a measured 8.9 (Afanas'ev and Stesmans, 2000), and MgO's barriers on GaN are 2.3 eV for holes and 0.1 for electrons, against a measured 1.2 and 2.8 (Supardan and colleagues, 2019)."], "caution": "Some of these results are doubtful; see the notes after them.", "quench_ps": 13.8, "partly_crystallised": true, "strongest_bragg_peak_of_the_cations": 0.579, "barriers_ev": {"electrons": -0.132, "holes": 2.463}, "r2scan_gap_at_one_k_point_ev": 2.267, "largest_force_left_ev_angstrom": 0.294, "structure_from_learned_potential": {"lattice_angstrom": [[9.228, 5.328, 0.0], [-9.228, 5.328, 0.0], [0.0, 0.0, 45.868]], "sites_fractional": [["Si", 0.9992, 0.5013, 0.5972], ["Si", 0.1675, 0.8399, 0.5978], ["Si", 0.0014, 0.0079, 0.5971], ["Si", 0.169, 0.3378, 0.5966], ["Si", 0.3284, 0.6682, 0.598], ["Si", 0.3322, 0.1728, 0.5964], ["Si", 0.5037, 0.5038, 0.5987], ["Si", 0.6658, 0.8378, 0.5978], ["Si", 0.5012, 0.0031, 0.5985], ["Si", 0.6625, 0.3324, 0.5988], ["Si", 0.8354, 0.6742, 0.5989], ["Si", 0.8347, 0.1718, 0.5965], ["C", 0.1641, 0.67, 0.584], ["C", 0.3351, 0.004, 0.5844], ["C", 0.1664, 0.1713, 0.5827], ["C", 0.3364, 0.505, 0.5844], ["C", 0.4974, 0.8348, 0.5846], ["C", 0.5013, 0.3377, 0.5837], ["C", 0.6685, 0.6717, 0.5846], ["C", 0.8321, 0.0035, 0.5837], ["C", 0.6662, 0.1688, 0.5841], ["C", 0.8315, 0.5024, 0.5854], ["C", 0.0012, 0.8387, 0.5843], ["C", 0.0008, 0.337, 0.5833], ["Si", 0.1661, 0.6672, 0.5427], ["Si", 0.3337, 0.0004, 0.5429], ["Si", 0.1665, 0.1674, 0.5422], ["Si", 0.3344, 0.501, 0.5429], ["Si", 0.4994, 0.8335, 0.543], ["Si", 0.5005, 0.3345, 0.5427], ["Si", 0.667, 0.6674, 0.5431], ["Si", 0.8329, 0.0003, 0.5425], ["Si", 0.6662, 0.1669, 0.5427], ["Si", 0.8327, 0.5004, 0.5433], ["Si", 0.0001, 0.834, 0.5429], ["Si", 0.0, 0.3339, 0.5423], ["C", 0.1667, 0.5, 0.529], ["C", 0.3333, 0.8333, 0.529], ["C", 0.1667, 1.0, 0.529], ["C", 0.3333, 0.3333, 0.529], ["C", 0.5, 0.6667, 0.529], ["C", 0.5, 0.1667, 0.529], ["C", 0.6667, 0.5, 0.529], ["C", 0.8333, 0.8333, 0.529], ["C", 0.6667, 1.0, 0.529], ["C", 0.8333, 0.3333, 0.529], ["C", 0.0, 0.6667, 0.529], ["C", 0.0, 0.1667, 0.529], ["Si", 0.1667, 0.5, 0.4877], ["Si", 0.3333, 0.8333, 0.4877], ["Si", 0.1667, 1.0, 0.4877], ["Si", 0.3333, 0.3333, 0.4877], ["Si", 0.5, 0.6667, 0.4877], ["Si", 0.5, 0.1667, 0.4877], ["Si", 0.6667, 0.5, 0.4877], ["Si", 0.8333, 0.8333, 0.4877], ["Si", 0.6667, 1.0, 0.4877], ["Si", 0.8333, 0.3333, 0.4877], ["Si", 0.0, 0.6667, 0.4877], ["Si", 0.0, 0.1667, 0.4877], ["C", 0.1667, 0.6667, 0.4739], ["C", 0.3333, 0.0, 0.4739], ["C", 0.1667, 0.1667, 0.4739], ["C", 0.3333, 0.5, 0.4739], ["C", 0.5, 0.8333, 0.4739], ["C", 0.5, 0.3333, 0.4739], ["C", 0.6667, 0.6667, 0.4739], ["C", 0.8333, 0.0, 0.4739], ["C", 0.6667, 0.1667, 0.4739], ["C", 0.8333, 0.5, 0.4739], ["C", 0.0, 0.8333, 0.4739], ["C", 0.0, 0.3333, 0.4739], ["Si", 0.1667, 0.6667, 0.4328], ["Si", 0.3333, 0.0, 0.4328], ["Si", 0.1667, 0.1667, 0.4328], ["Si", 0.3333, 0.5, 0.4328], ["Si", 0.5, 0.8333, 0.4328], ["Si", 0.5, 0.3333, 0.4328], ["Si", 0.6667, 0.6667, 0.4328], ["Si", 0.8333, 0.0, 0.4328], ["Si", 0.6667, 0.1667, 0.4328], ["Si", 0.8333, 0.5, 0.4328], ["Si", 0.0, 0.8333, 0.4328], ["Si", 0.0, 0.3333, 0.4328], ["C", 1.0, 0.5, 0.4192], ["C", 0.1667, 0.8333, 0.4192], ["C", 0.0, 0.0, 0.4192], ["C", 0.1667, 0.3333, 0.4192], ["C", 0.3333, 0.6667, 0.4192], ["C", 0.3333, 0.1667, 0.4192], ["C", 0.5, 0.5, 0.4192], ["C", 0.6667, 0.8333, 0.4192], ["C", 0.5, 1.0, 0.4192], ["C", 0.6667, 0.3333, 0.4192], ["C", 0.8333, 0.6667, 0.4192], ["C", 0.8333, 0.1667, 0.4192], ["Si", 1.0, 0.5, 0.3779], ["Si", 0.1667, 0.8333, 0.3779], ["Si", 0.0, 0.0, 0.3779], ["Si", 0.1667, 0.3333, 0.3779], ["Si", 0.3333, 0.6667, 0.3779], ["Si", 0.3333, 0.1667, 0.3779], ["Si", 0.5, 0.5, 0.3779], ["Si", 0.6667, 0.8333, 0.3779], ["Si", 0.5, 1.0, 0.3779], ["Si", 0.6667, 0.3333, 0.3779], ["Si", 0.8333, 0.6667, 0.3779], ["Si", 0.8333, 0.1667, 0.3779], ["C", 0.1667, 0.6667, 0.3641], ["C", 0.3333, 0.0, 0.3641], ["C", 0.1667, 0.1667, 0.3641], ["C", 0.3333, 0.5, 0.3641], ["C", 0.5, 0.8333, 0.3641], ["C", 0.5, 0.3333, 0.3641], ["C", 0.6667, 0.6667, 0.3641], ["C", 0.8333, 0.0, 0.3641], ["C", 0.6667, 0.1667, 0.3641], ["C", 0.8333, 0.5, 0.3641], ["C", 0.0, 0.8333, 0.3641], ["C", 0.0, 0.3333, 0.3641], ["H", 0.1667, 0.6667, 0.3408], ["H", 0.3333, 0.0, 0.3408], ["H", 0.1667, 0.1667, 0.3408], ["H", 0.3333, 0.5, 0.3408], ["H", 0.5, 0.8333, 0.3408], ["H", 0.5, 0.3333, 0.3408], ["H", 0.6667, 0.6667, 0.3408], ["H", 0.8333, 0.0, 0.3408], ["H", 0.6667, 0.1667, 0.3408], ["H", 0.8333, 0.5, 0.3408], ["H", 0.0, 0.8333, 0.3408], ["H", 0.0, 0.3333, 0.3408], ["Si", 0.0019, 0.5027, 0.9986], ["Si", 0.1614, 0.8324, 0.9993], ["Si", 0.0013, 0.0049, 0.9986], ["Si", 0.1681, 0.3398, 0.9995], ["Si", 0.3358, 0.6765, 0.0012], ["Si", 0.3352, 0.1679, 0.9988], ["Si", 0.4942, 0.5025, 0.0011], ["Si", 0.668, 0.8318, 0.0005], ["Si", 0.5088, 0.0028, 0.0002], ["Si", 0.6683, 0.3372, 0.9984], ["Si", 0.8279, 0.6642, 0.0003], ["Si", 0.8352, 0.171, 0.9982], ["C", 0.1644, 0.6688, 0.0136], ["C", 0.3348, 0.9994, 0.012], ["C", 0.169, 0.1705, 0.0125], ["C", 0.3306, 0.505, 0.0144], ["C", 0.5048, 0.8373, 0.0147], ["C", 0.5006, 0.3352, 0.0126], ["C", 0.6645, 0.6652, 0.0146], ["C", 0.8348, 0.004, 0.0125], ["C", 0.6704, 0.1724, 0.013], ["C", 0.8345, 0.5009, 0.013], ["C", 0.9967, 0.8352, 0.0128], ["C", 0.0001, 0.3356, 0.0128], ["Si", 0.1657, 0.6667, 0.0548], ["Si", 0.3335, 0.9997, 0.0542], ["Si", 0.167, 0.1673, 0.0543], ["Si", 0.3326, 0.5007, 0.0552], ["Si", 0.501, 0.8341, 0.0553], ["Si", 0.5003, 0.3333, 0.0544], ["Si", 0.6663, 0.6664, 0.0553], ["Si", 0.8339, 0.0012, 0.0543], ["Si", 0.6677, 0.168, 0.0546], ["Si", 0.8335, 0.4998, 0.0545], ["Si", 0.9993, 0.8338, 0.0545], ["Si", 0.9998, 0.3336, 0.0544], ["C", 0.1667, 0.5, 0.0685], ["C", 0.3333, 0.8333, 0.0685], ["C", 0.1667, 1.0, 0.0685], ["C", 0.3333, 0.3333, 0.0685], ["C", 0.5, 0.6667, 0.0685], ["C", 0.5, 0.1667, 0.0685], ["C", 0.6667, 0.5, 0.0685], ["C", 0.8333, 0.8333, 0.0685], ["C", 0.6667, 1.0, 0.0685], ["C", 0.8333, 0.3333, 0.0685], ["C", 0.0, 0.6667, 0.0685], ["C", 0.0, 0.1667, 0.0685], ["Si", 0.1667, 0.5, 0.1098], ["Si", 0.3333, 0.8333, 0.1098], ["Si", 0.1667, 1.0, 0.1098], ["Si", 0.3333, 0.3333, 0.1098], ["Si", 0.5, 0.6667, 0.1098], ["Si", 0.5, 0.1667, 0.1098], ["Si", 0.6667, 0.5, 0.1098], ["Si", 0.8333, 0.8333, 0.1098], ["Si", 0.6667, 1.0, 0.1098], ["Si", 0.8333, 0.3333, 0.1098], ["Si", 0.0, 0.6667, 0.1098], ["Si", 0.0, 0.1667, 0.1098], ["C", 0.1667, 0.6667, 0.1235], ["C", 0.3333, 0.0, 0.1235], ["C", 0.1667, 0.1667, 0.1235], ["C", 0.3333, 0.5, 0.1235], ["C", 0.5, 0.8333, 0.1235], ["C", 0.5, 0.3333, 0.1235], ["C", 0.6667, 0.6667, 0.1235], ["C", 0.8333, 0.0, 0.1235], ["C", 0.6667, 0.1667, 0.1235], ["C", 0.8333, 0.5, 0.1235], ["C", 0.0, 0.8333, 0.1235], ["C", 0.0, 0.3333, 0.1235], ["Si", 0.1667, 0.6667, 0.1647], ["Si", 0.3333, 0.0, 0.1647], ["Si", 0.1667, 0.1667, 0.1647], ["Si", 0.3333, 0.5, 0.1647], ["Si", 0.5, 0.8333, 0.1647], ["Si", 0.5, 0.3333, 0.1647], ["Si", 0.6667, 0.6667, 0.1647], ["Si", 0.8333, 0.0, 0.1647], ["Si", 0.6667, 0.1667, 0.1647], ["Si", 0.8333, 0.5, 0.1647], ["Si", 0.0, 0.8333, 0.1647], ["Si", 0.0, 0.3333, 0.1647], ["C", 1.0, 0.5, 0.1783], ["C", 0.1667, 0.8333, 0.1783], ["C", 0.0, 0.0, 0.1783], ["C", 0.1667, 0.3333, 0.1783], ["C", 0.3333, 0.6667, 0.1783], ["C", 0.3333, 0.1667, 0.1783], ["C", 0.5, 0.5, 0.1783], ["C", 0.6667, 0.8333, 0.1783], ["C", 0.5, 1.0, 0.1783], ["C", 0.6667, 0.3333, 0.1783], ["C", 0.8333, 0.6667, 0.1783], ["C", 0.8333, 0.1667, 0.1783], ["Si", 1.0, 0.5, 0.2196], ["Si", 0.1667, 0.8333, 0.2196], ["Si", 0.0, 0.0, 0.2196], ["Si", 0.1667, 0.3333, 0.2196], ["Si", 0.3333, 0.6667, 0.2196], ["Si", 0.3333, 0.1667, 0.2196], ["Si", 0.5, 0.5, 0.2196], ["Si", 0.6667, 0.8333, 0.2196], ["Si", 0.5, 1.0, 0.2196], ["Si", 0.6667, 0.3333, 0.2196], ["Si", 0.8333, 0.6667, 0.2196], ["Si", 0.8333, 0.1667, 0.2196], ["C", 0.1667, 0.6667, 0.2333], ["C", 0.3333, 0.0, 0.2333], ["C", 0.1667, 0.1667, 0.2333], ["C", 0.3333, 0.5, 0.2333], ["C", 0.5, 0.8333, 0.2333], ["C", 0.5, 0.3333, 0.2333], ["C", 0.6667, 0.6667, 0.2333], ["C", 0.8333, 0.0, 0.2333], ["C", 0.6667, 0.1667, 0.2333], ["C", 0.8333, 0.5, 0.2333], ["C", 0.0, 0.8333, 0.2333], ["C", 0.0, 0.3333, 0.2333], ["H", 0.1667, 0.6667, 0.2566], ["H", 0.3333, 0.0, 0.2566], ["H", 0.1667, 0.1667, 0.2566], ["H", 0.3333, 0.5, 0.2566], ["H", 0.5, 0.8333, 0.2566], ["H", 0.5, 0.3333, 0.2566], ["H", 0.6667, 0.6667, 0.2566], ["H", 0.8333, 0.0, 0.2566], ["H", 0.6667, 0.1667, 0.2566], ["H", 0.8333, 0.5, 0.2566], ["H", 0.0, 0.8333, 0.2566], ["H", 0.0, 0.3333, 0.2566], ["O", 0.6642, 0.96, 0.7514], ["La", 0.4576, 0.6279, 0.6679], ["O", 0.3479, 0.1241, 0.8983], ["O", 0.093, 0.3115, 0.8415], ["O", 0.3282, 0.1797, 0.6313], ["O", 0.1615, 0.7465, 0.7421], ["La", 0.3428, 0.1732, 0.786], ["La", 0.4052, 0.1246, 0.6686], ["O", 0.2904, 0.7341, 0.6888], ["O", 0.6723, 0.8219, 0.9653], ["O", 0.6509, 0.3206, 0.6346], ["O", 0.3912, 0.9828, 0.776], ["O", 0.8068, 0.4935, 0.7315], ["O", 0.82, 0.491, 0.9033], ["O", 0.5883, 0.0733, 0.694], ["O", 0.7082, 0.1843, 0.905], ["O", 0.2004, 0.3701, 0.6924], ["Zr", 0.8393, 0.3445, 0.9343], ["O", 0.3525, 0.9031, 0.8403], ["La", 0.7942, 0.2489, 0.7264], ["O", 0.1712, 0.3504, 0.9635], ["La", 0.6287, 0.0599, 0.8013], ["O", 0.0071, 0.3943, 0.9031], ["O", 0.0009, 0.0187, 0.6322], ["O", 0.8875, 0.1398, 0.6858], ["O", 0.6646, 0.857, 0.6888], ["O", 0.834, 0.1802, 0.9616], ["La", 0.7287, 0.7517, 0.8578], ["O", 0.4846, 0.6776, 0.843], ["O", 0.4752, 0.5026, 0.9658], ["O", 0.0037, 0.4956, 0.6339], ["Zr", 0.0234, 0.5749, 0.8783], ["La", 0.8998, 0.9058, 0.7868], ["O", 0.5738, 0.3322, 0.7732], ["O", 0.4403, 0.6903, 0.7302], ["Zr", 0.9566, 0.7036, 0.7344], ["O", 0.8047, 0.2744, 0.7781], ["La", 0.9331, 0.8991, 0.6723], ["O", 0.8398, 0.1801, 0.633], ["O", 0.2355, 0.6122, 0.8751], ["O", 0.9951, 0.4591, 0.6887], ["La", 0.8849, 0.1667, 0.8673], ["La", 0.1761, 0.739, 0.7983], ["O", 0.1714, 0.5415, 0.7817], ["Zr", 0.6604, 0.7797, 0.731], ["La", 0.3322, 0.4342, 0.8542], ["O", 0.7297, 0.7384, 0.9071], ["La", 0.7688, 0.4702, 0.8051], ["O", 0.8113, 0.6506, 0.9644], ["O", 0.986, 0.5704, 0.8363], ["O", 0.0024, 0.4963, 0.9622], ["O", 0.9934, 0.7175, 0.6879], ["La", 0.5783, 0.2774, 0.8721], ["O", 0.3365, 0.1624, 0.9627], ["La", 0.1866, 0.5386, 0.7291], ["O", 0.8375, 0.0579, 0.8136], ["Zr", 0.0246, 0.3201, 0.6624], ["O", 0.5321, 0.0075, 0.9645], ["Zr", 0.1565, 0.2086, 0.7234], ["O", 0.0075, 0.0115, 0.9623], ["O", 0.9609, 0.8678, 0.8322], ["O", 0.5607, 0.3157, 0.7011], ["O", 0.3647, 0.4293, 0.9043], ["O", 0.5161, 0.5112, 0.6345], ["O", 0.9519, 0.7067, 0.78], ["O", 0.6318, 0.6007, 0.7021], ["O", 0.7011, 0.245, 0.8366], ["La", 0.4251, 0.9027, 0.7294], ["O", 0.0224, 0.2865, 0.7397], ["O", 0.5146, 0.0096, 0.6349], ["O", 0.3399, 0.7023, 0.9663], ["O", 0.0956, 0.7786, 0.8932], ["O", 0.1464, 0.8289, 0.9634], ["Zr", 0.4303, 0.8062, 0.8659], ["O", 0.1706, 0.8416, 0.6343], ["La", 0.3488, 0.9655, 0.9352], ["Zr", 0.684, 0.0195, 0.6615], ["O", 0.3101, 0.6657, 0.6338], ["O", 0.6595, 0.9326, 0.8697], ["O", 0.8935, 0.8566, 0.7306], ["O", 0.166, 0.344, 0.632], ["O", 0.4323, 0.8267, 0.9099], ["La", 0.9544, 0.8157, 0.9314], ["O", 0.6365, 0.4959, 0.8466], ["O", 0.1671, 0.0686, 0.6971], ["O", 0.351, 0.3294, 0.742], ["O", 0.6623, 0.6383, 0.761], ["La", 0.677, 0.9528, 0.9286], ["O", 0.679, 0.3465, 0.9617], ["O", 0.1061, 0.1146, 0.7691], ["O", 0.0166, 0.0551, 0.8922], ["La", 0.611, 0.5092, 0.9308], ["Zr", 0.5773, 0.4441, 0.7359], ["La", 0.1944, 0.2037, 0.9297], ["O", 0.8415, 0.6842, 0.6348], ["La", 0.0261, 0.2933, 0.7925], ["O", 0.6617, 0.8483, 0.6339], ["Zr", 0.1314, 0.6775, 0.6612], ["La", 0.1697, 0.9956, 0.8615], ["O", 0.341, 0.2149, 0.8358], ["La", 0.2532, 0.5557, 0.93], ["La", 0.7469, 0.4953, 0.6691]]}, "structure_after_r2scan": {"lattice_angstrom": [[9.228, 5.328, 0.0], [-9.228, 5.328, 0.0], [0.0, 0.0, 45.868]], "sites_fractional": [["Si", 0.997, 0.4983, 0.5974], ["Si", 0.1692, 0.8382, 0.5983], ["Si", 0.0028, 0.0085, 0.5984], ["Si", 0.1701, 0.3375, 0.5972], ["Si", 0.3337, 0.666, 0.597], ["Si", 0.3328, 0.1697, 0.5973], ["Si", 0.5033, 0.4988, 0.597], ["Si", 0.667, 0.8304, 0.5968], ["Si", 0.5031, 0.998, 0.5983], ["Si", 0.6609, 0.3278, 0.5982], ["Si", 0.8341, 0.6675, 0.5994], ["Si", 0.8325, 0.1654, 0.5978], ["C", 0.1654, 0.6677, 0.5846], ["C", 0.3362, 0.0012, 0.5849], ["C", 0.1674, 0.17, 0.5835], ["C", 0.3362, 0.5017, 0.5836], ["C", 0.5002, 0.8321, 0.5839], ["C", 0.4999, 0.3323, 0.5832], ["C", 0.6695, 0.6664, 0.5838], ["C", 0.8334, 0.0003, 0.584], ["C", 0.6669, 0.1652, 0.5842], ["C", 0.8306, 0.4985, 0.5851], ["C", 0.0016, 0.8372, 0.5857], ["C", 0.9995, 0.3332, 0.5844], ["Si", 0.1662, 0.6669, 0.5429], ["Si", 0.334, 0.0, 0.543], ["Si", 0.1667, 0.1673, 0.5426], ["Si", 0.334, 0.5001, 0.5425], ["Si", 0.5, 0.8331, 0.5426], ["Si", 0.5, 0.333, 0.5425], ["Si", 0.6675, 0.6665, 0.5427], ["Si", 0.8334, 0.0001, 0.5427], ["Si", 0.6666, 0.1662, 0.5428], ["Si", 0.8323, 0.4996, 0.5432], ["Si", 0.0001, 0.834, 0.5434], ["Si", 0.9994, 0.3329, 0.5428], ["C", 0.1667, 0.5, 0.529], ["C", 0.3333, 0.8333, 0.529], ["C", 0.1667, 1.0, 0.529], ["C", 0.3333, 0.3333, 0.529], ["C", 0.5, 0.6667, 0.529], ["C", 0.5, 0.1667, 0.529], ["C", 0.6667, 0.5, 0.529], ["C", 0.8333, 0.8333, 0.529], ["C", 0.6667, 1.0, 0.529], ["C", 0.8333, 0.3333, 0.529], ["C", 0.0, 0.6667, 0.529], ["C", 0.0, 0.1667, 0.529], ["Si", 0.1667, 0.5, 0.4877], ["Si", 0.3333, 0.8333, 0.4877], ["Si", 0.1667, 1.0, 0.4877], ["Si", 0.3333, 0.3333, 0.4877], ["Si", 0.5, 0.6667, 0.4877], ["Si", 0.5, 0.1667, 0.4877], ["Si", 0.6667, 0.5, 0.4877], ["Si", 0.8333, 0.8333, 0.4877], ["Si", 0.6667, 1.0, 0.4877], ["Si", 0.8333, 0.3333, 0.4877], ["Si", 0.0, 0.6667, 0.4877], ["Si", 0.0, 0.1667, 0.4877], ["C", 0.1667, 0.6667, 0.4739], ["C", 0.3333, 0.0, 0.4739], ["C", 0.1667, 0.1667, 0.4739], ["C", 0.3333, 0.5, 0.4739], ["C", 0.5, 0.8333, 0.4739], ["C", 0.5, 0.3333, 0.4739], ["C", 0.6667, 0.6667, 0.4739], ["C", 0.8333, 0.0, 0.4739], ["C", 0.6667, 0.1667, 0.4739], ["C", 0.8333, 0.5, 0.4739], ["C", 0.0, 0.8333, 0.4739], ["C", 0.0, 0.3333, 0.4739], ["Si", 0.1667, 0.6667, 0.4328], ["Si", 0.3333, 0.0, 0.4328], ["Si", 0.1667, 0.1667, 0.4328], ["Si", 0.3333, 0.5, 0.4328], ["Si", 0.5, 0.8333, 0.4328], ["Si", 0.5, 0.3333, 0.4328], ["Si", 0.6667, 0.6667, 0.4328], ["Si", 0.8333, 0.0, 0.4328], ["Si", 0.6667, 0.1667, 0.4328], ["Si", 0.8333, 0.5, 0.4328], ["Si", 0.0, 0.8333, 0.4328], ["Si", 0.0, 0.3333, 0.4328], ["C", 1.0, 0.5, 0.4192], ["C", 0.1667, 0.8333, 0.4192], ["C", 0.0, 0.0, 0.4192], ["C", 0.1667, 0.3333, 0.4192], ["C", 0.3333, 0.6667, 0.4192], ["C", 0.3333, 0.1667, 0.4192], ["C", 0.5, 0.5, 0.4192], ["C", 0.6667, 0.8333, 0.4192], ["C", 0.5, 1.0, 0.4192], ["C", 0.6667, 0.3333, 0.4192], ["C", 0.8333, 0.6667, 0.4192], ["C", 0.8333, 0.1667, 0.4192], ["Si", 1.0, 0.5, 0.3779], ["Si", 0.1667, 0.8333, 0.3779], ["Si", 0.0, 0.0, 0.3779], ["Si", 0.1667, 0.3333, 0.3779], ["Si", 0.3333, 0.6667, 0.3779], ["Si", 0.3333, 0.1667, 0.3779], ["Si", 0.5, 0.5, 0.3779], ["Si", 0.6667, 0.8333, 0.3779], ["Si", 0.5, 1.0, 0.3779], ["Si", 0.6667, 0.3333, 0.3779], ["Si", 0.8333, 0.6667, 0.3779], ["Si", 0.8333, 0.1667, 0.3779], ["C", 0.1667, 0.6667, 0.3641], ["C", 0.3333, 0.0, 0.3641], ["C", 0.1667, 0.1667, 0.3641], ["C", 0.3333, 0.5, 0.3641], ["C", 0.5, 0.8333, 0.3641], ["C", 0.5, 0.3333, 0.3641], ["C", 0.6667, 0.6667, 0.3641], ["C", 0.8333, 0.0, 0.3641], ["C", 0.6667, 0.1667, 0.3641], ["C", 0.8333, 0.5, 0.3641], ["C", 0.0, 0.8333, 0.3641], ["C", 0.0, 0.3333, 0.3641], ["H", 0.1667, 0.6667, 0.3408], ["H", 0.3333, 0.0, 0.3408], ["H", 0.1667, 0.1667, 0.3408], ["H", 0.3333, 0.5, 0.3408], ["H", 0.5, 0.8333, 0.3408], ["H", 0.5, 0.3333, 0.3408], ["H", 0.6667, 0.6667, 0.3408], ["H", 0.8333, 0.0, 0.3408], ["H", 0.6667, 0.1667, 0.3408], ["H", 0.8333, 0.5, 0.3408], ["H", 0.0, 0.8333, 0.3408], ["H", 0.0, 0.3333, 0.3408], ["Si", 0.0009, 0.4982, 0.9991], ["Si", 0.1595, 0.8283, 1.0], ["Si", 0.9985, 0.9979, 0.9984], ["Si", 0.1666, 0.3332, 0.9993], ["Si", 0.333, 0.6725, 0.001], ["Si", 0.335, 0.1632, 0.9984], ["Si", 0.4936, 0.5009, 0.0004], ["Si", 0.6665, 0.8281, 0.0012], ["Si", 0.5078, 0.9986, 0.0001], ["Si", 0.6694, 0.3322, 0.9987], ["Si", 0.826, 0.659, 0.0007], ["Si", 0.8341, 0.1652, 0.9989], ["C", 0.1632, 0.6653, 0.0139], ["C", 0.3341, 0.996, 0.0121], ["C", 0.1678, 0.1651, 0.0122], ["C", 0.3292, 0.5011, 0.0138], ["C", 0.5025, 0.8329, 0.0147], ["C", 0.5005, 0.3329, 0.0118], ["C", 0.6631, 0.6617, 0.0148], ["C", 0.834, 0.9996, 0.0129], ["C", 0.6692, 0.1676, 0.0133], ["C", 0.8339, 0.497, 0.0134], ["C", 0.9947, 0.8305, 0.0131], ["C", 0.9998, 0.3312, 0.0129], ["Si", 0.1655, 0.666, 0.0549], ["Si", 0.3335, 0.9991, 0.0542], ["Si", 0.1667, 0.1662, 0.0541], ["Si", 0.3323, 0.5002, 0.0549], ["Si", 0.5004, 0.8332, 0.0552], ["Si", 0.5003, 0.3332, 0.0541], ["Si", 0.6658, 0.6655, 0.0553], ["Si", 0.8338, 0.0003, 0.0545], ["Si", 0.6674, 0.1671, 0.0546], ["Si", 0.8335, 0.4991, 0.0546], ["Si", 0.9987, 0.8328, 0.0546], ["Si", 0.9998, 0.3328, 0.0544], ["C", 0.1667, 0.5, 0.0685], ["C", 0.3333, 0.8333, 0.0685], ["C", 0.1667, 1.0, 0.0685], ["C", 0.3333, 0.3333, 0.0685], ["C", 0.5, 0.6667, 0.0685], ["C", 0.5, 0.1667, 0.0685], ["C", 0.6667, 0.5, 0.0685], ["C", 0.8333, 0.8333, 0.0685], ["C", 0.6667, 1.0, 0.0685], ["C", 0.8333, 0.3333, 0.0685], ["C", 0.0, 0.6667, 0.0685], ["C", 0.0, 0.1667, 0.0685], ["Si", 0.1667, 0.5, 0.1098], ["Si", 0.3333, 0.8333, 0.1098], ["Si", 0.1667, 1.0, 0.1098], ["Si", 0.3333, 0.3333, 0.1098], ["Si", 0.5, 0.6667, 0.1098], ["Si", 0.5, 0.1667, 0.1098], ["Si", 0.6667, 0.5, 0.1098], ["Si", 0.8333, 0.8333, 0.1098], ["Si", 0.6667, 1.0, 0.1098], ["Si", 0.8333, 0.3333, 0.1098], ["Si", 0.0, 0.6667, 0.1098], ["Si", 0.0, 0.1667, 0.1098], ["C", 0.1667, 0.6667, 0.1235], ["C", 0.3333, 0.0, 0.1235], ["C", 0.1667, 0.1667, 0.1235], ["C", 0.3333, 0.5, 0.1235], ["C", 0.5, 0.8333, 0.1235], ["C", 0.5, 0.3333, 0.1235], ["C", 0.6667, 0.6667, 0.1235], ["C", 0.8333, 0.0, 0.1235], ["C", 0.6667, 0.1667, 0.1235], ["C", 0.8333, 0.5, 0.1235], ["C", 0.0, 0.8333, 0.1235], ["C", 0.0, 0.3333, 0.1235], ["Si", 0.1667, 0.6667, 0.1647], ["Si", 0.3333, 0.0, 0.1647], ["Si", 0.1667, 0.1667, 0.1647], ["Si", 0.3333, 0.5, 0.1647], ["Si", 0.5, 0.8333, 0.1647], ["Si", 0.5, 0.3333, 0.1647], ["Si", 0.6667, 0.6667, 0.1647], ["Si", 0.8333, 0.0, 0.1647], ["Si", 0.6667, 0.1667, 0.1647], ["Si", 0.8333, 0.5, 0.1647], ["Si", 0.0, 0.8333, 0.1647], ["Si", 0.0, 0.3333, 0.1647], ["C", 1.0, 0.5, 0.1783], ["C", 0.1667, 0.8333, 0.1783], ["C", 0.0, 0.0, 0.1783], ["C", 0.1667, 0.3333, 0.1783], ["C", 0.3333, 0.6667, 0.1783], ["C", 0.3333, 0.1667, 0.1783], ["C", 0.5, 0.5, 0.1783], ["C", 0.6667, 0.8333, 0.1783], ["C", 0.5, 1.0, 0.1783], ["C", 0.6667, 0.3333, 0.1783], ["C", 0.8333, 0.6667, 0.1783], ["C", 0.8333, 0.1667, 0.1783], ["Si", 1.0, 0.5, 0.2196], ["Si", 0.1667, 0.8333, 0.2196], ["Si", 0.0, 0.0, 0.2196], ["Si", 0.1667, 0.3333, 0.2196], ["Si", 0.3333, 0.6667, 0.2196], ["Si", 0.3333, 0.1667, 0.2196], ["Si", 0.5, 0.5, 0.2196], ["Si", 0.6667, 0.8333, 0.2196], ["Si", 0.5, 1.0, 0.2196], ["Si", 0.6667, 0.3333, 0.2196], ["Si", 0.8333, 0.6667, 0.2196], ["Si", 0.8333, 0.1667, 0.2196], ["C", 0.1667, 0.6667, 0.2333], ["C", 0.3333, 0.0, 0.2333], ["C", 0.1667, 0.1667, 0.2333], ["C", 0.3333, 0.5, 0.2333], ["C", 0.5, 0.8333, 0.2333], ["C", 0.5, 0.3333, 0.2333], ["C", 0.6667, 0.6667, 0.2333], ["C", 0.8333, 0.0, 0.2333], ["C", 0.6667, 0.1667, 0.2333], ["C", 0.8333, 0.5, 0.2333], ["C", 0.0, 0.8333, 0.2333], ["C", 0.0, 0.3333, 0.2333], ["H", 0.1667, 0.6667, 0.2566], ["H", 0.3333, 0.0, 0.2566], ["H", 0.1667, 0.1667, 0.2566], ["H", 0.3333, 0.5, 0.2566], ["H", 0.5, 0.8333, 0.2566], ["H", 0.5, 0.3333, 0.2566], ["H", 0.6667, 0.6667, 0.2566], ["H", 0.8333, 0.0, 0.2566], ["H", 0.6667, 0.1667, 0.2566], ["H", 0.8333, 0.5, 0.2566], ["H", 0.0, 0.8333, 0.2566], ["H", 0.0, 0.3333, 0.2566], ["O", 0.6657, 0.8964, 0.7524], ["La", 0.4302, 0.5572, 0.6691], ["O", 0.3432, 0.0932, 0.8982], ["O", 0.1003, 0.2677, 0.8421], ["O", 0.3272, 0.1708, 0.6324], ["O", 0.1683, 0.6968, 0.7423], ["La", 0.3573, 0.124, 0.7867], ["La", 0.4228, 0.1127, 0.6672], ["O", 0.2749, 0.659, 0.6894], ["O", 0.6703, 0.8164, 0.9661], ["O", 0.6465, 0.3097, 0.6339], ["O", 0.4022, 0.9329, 0.7747], ["O", 0.8289, 0.4566, 0.7327], ["O", 0.8298, 0.474, 0.9041], ["O", 0.5768, 0.0244, 0.6942], ["O", 0.7198, 0.1686, 0.9044], ["O", 0.1986, 0.3045, 0.693], ["Zr", 0.851, 0.3344, 0.935], ["O", 0.3605, 0.8701, 0.8386], ["La", 0.7918, 0.1973, 0.7259], ["O", 0.1707, 0.3369, 0.9632], ["La", 0.6339, 0.0144, 0.801], ["O", 0.0214, 0.3777, 0.9055], ["O", 0.0074, 0.0321, 0.6342], ["O", 0.8708, 0.0534, 0.6851], ["O", 0.6111, 0.7927, 0.6895], ["O", 0.8342, 0.1685, 0.9623], ["La", 0.7336, 0.7185, 0.8583], ["O", 0.4909, 0.6474, 0.8425], ["O", 0.4753, 0.5056, 0.9648], ["O", 0.9972, 0.5006, 0.6341], ["Zr", 0.0331, 0.5501, 0.8797], ["La", 0.8945, 0.8546, 0.7857], ["O", 0.5868, 0.2875, 0.7737], ["O", 0.4321, 0.6199, 0.7325], ["Zr", 0.9686, 0.666, 0.7343], ["O", 0.8127, 0.225, 0.7776], ["La", 0.9583, 0.8652, 0.6699], ["O", 0.8316, 0.1579, 0.6346], ["O", 0.2464, 0.585, 0.8755], ["O", 0.9594, 0.355, 0.6884], ["La", 0.883, 0.1361, 0.8666], ["La", 0.1852, 0.6923, 0.7976], ["O", 0.1654, 0.4864, 0.7812], ["Zr", 0.6564, 0.7232, 0.7288], ["La", 0.3391, 0.4032, 0.8541], ["O", 0.7231, 0.7018, 0.9071], ["La", 0.782, 0.4308, 0.8057], ["O", 0.8053, 0.6392, 0.9651], ["O", 0.9952, 0.5329, 0.8373], ["O", 0.9998, 0.4887, 0.963], ["O", 0.0096, 0.6736, 0.6874], ["La", 0.5794, 0.242, 0.8713], ["O", 0.3382, 0.1544, 0.9623], ["La", 0.1749, 0.4772, 0.7284], ["O", 0.8404, 0.0112, 0.8138], ["Zr", 0.0206, 0.2371, 0.6634], ["O", 0.5314, 0.0008, 0.9645], ["Zr", 0.1654, 0.1481, 0.7257], ["O", 0.001, 0.9964, 0.9621], ["O", 0.9591, 0.8259, 0.8321], ["O", 0.5983, 0.278, 0.7021], ["O", 0.3733, 0.401, 0.9038], ["O", 0.5116, 0.4974, 0.6322], ["O", 0.9667, 0.6739, 0.7799], ["O", 0.6307, 0.5475, 0.7013], ["O", 0.7071, 0.2049, 0.8366], ["La", 0.4295, 0.8403, 0.728], ["O", 0.0257, 0.2218, 0.74], ["O", 0.5153, 0.9933, 0.6346], ["O", 0.3318, 0.6966, 0.9658], ["O", 0.1023, 0.754, 0.8941], ["O", 0.1418, 0.8228, 0.9641], ["Zr", 0.4371, 0.7776, 0.8655], ["O", 0.1757, 0.8408, 0.6356], ["La", 0.3431, 0.9359, 0.9355], ["Zr", 0.6731, 0.9706, 0.6616], ["O", 0.3243, 0.6631, 0.6331], ["O", 0.6648, 0.9063, 0.8686], ["O", 0.8966, 0.812, 0.7271], ["O", 0.1707, 0.3515, 0.6329], ["O", 0.4411, 0.8091, 0.9094], ["La", 0.9505, 0.7929, 0.931], ["O", 0.647, 0.4607, 0.8453], ["O", 0.1837, 0.0192, 0.697], ["O", 0.3647, 0.2711, 0.7413], ["O", 0.6779, 0.5936, 0.76], ["La", 0.682, 0.9429, 0.9294], ["O", 0.6838, 0.3354, 0.9621], ["O", 0.1172, 0.0571, 0.7698], ["O", 0.0107, 0.0144, 0.8933], ["La", 0.6083, 0.478, 0.9325], ["Zr", 0.592, 0.3983, 0.7359], ["La", 0.1872, 0.1787, 0.9302], ["O", 0.842, 0.6691, 0.6354], ["La", 0.0301, 0.2401, 0.7923], ["O", 0.6653, 0.8269, 0.6326], ["Zr", 0.1569, 0.6655, 0.6567], ["La", 0.1676, 0.9665, 0.8615], ["O", 0.3506, 0.1797, 0.8354], ["La", 0.278, 0.5417, 0.9307], ["La", 0.7806, 0.461, 0.6695]]}, "definitions": "The barrier for holes is the channel's valence edge less the insulator's, and that for electrons is the insulator's conduction edge less the channel's. By our own rule, the glass's valence edge passes over one filled level for every 20 anions, which in oxides usually puts it 0.2 to 0.7 eV under the highest, and with nitrogen can put it further. Its conduction edge passes over up to as many empty levels that are spread over fewer than ten atoms.", "notes_on_the_results": {"caveats": ["Half or more of this design's stacks partly crystallised, so its mean barriers aren't those of a wholly amorphous insulator."]}, "run_times": ["r²SCAN and HSE06 on the channel's crystal (8 atoms): 8 s on 16 vCPUs (Intel Xeon).", "melt, quench and vibrations of the glass with PET-MAD, 6 runs (98 atoms): 1,840 to 1,894 s each on 4 vCPUs (AMD EPYC).", "r²SCAN relaxation of the glass in the DFT code, 6 runs (98 atoms): 285 to 915 s each on 16 vCPUs (AMD EPYC, Intel Xeon).", "levels of the glass in the DFT code, once with HSE06 and twice with dielectric-dependent PBE0, 6 runs (98 atoms): 290 to 583 s each on 16 vCPUs (AMD EPYC).", "melt and quench of the insulator on the channel with PET-MAD, 10 runs (270 atoms): 706 to 1,372 s each on 16 vCPUs (AMD EPYC, Intel Xeon).", "r²SCAN relaxation of the stack in the DFT code, 10 runs (366 atoms): 257 to 674 s each on 16 vCPUs (Intel Xeon)."]}